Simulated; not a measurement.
{"formula": "Na3Br2Cl", "space_group": "Immm", "property": "effective masses", "method": {"name": "r²SCAN+rVV10 without spin–orbit coupling or phonons, as the bare bands' conductivity masses, averaged over each edge's carriers at 300 K", "program": "The DFT code and BoltzTraP2 26.3.1", "known_error": "In our tests against HSE06 with spin–orbit coupling, r²SCAN's mean masses were 8% off for the electrons of 12 semiconductors and 13% off for the holes of nine, which were mostly too light."}, "notes": ["A carrier's mass is the harmonic mean over directions.", "The distance to the next band is the least at one k-point, among the states within 0.1 eV of the edge.", "Values are capped at 50 mₑ. A heavier mass is only rough, and the interpolation's noise can make it far too light.", "The remaining notes are on the crystal's structure and ground state.", "The gap of a halide in r²SCAN+rVV10 is typically 25 to 35% too narrow, by our tests."], "structure": {"cell": {"a": 4.09, "b": 5.802, "c": 12.287}, "sites": [["Na", "2a", 0, 0, 0], ["Na", "4i", 0, 0, 0.3425], ["Br", "4j", 0.5, 0, 0.1678], ["Cl", "2d", 0.5, 0, 0.5]], "relaxed_in": "r²SCAN+rVV10", "starting_structure": "a calculated one from the Alexandria database"}, "values": {"electron_mass_mₑ": 0.35, "electron_density_of_states_mass_mₑ": 0.35, "effective_density_of_conduction_states_at_300_K_per_cm3": 5.2e+18, "conduction_bottom_at": "Γ", "distance_to_the_next_conduction_band_eV": 2.78, "hole_mass_mₑ": 1.9, "hole_masses_by_direction_mₑ": {"along a": 0.75, "along b": 3.7, "along c": "over 50"}, "hole_density_of_states_mass_mₑ": 4.2, "effective_density_of_valence_states_at_300_K_per_cm3": 2.1e+20, "valence_top_at": "Γ", "distance_to_the_next_valence_band_eV": 0.06}, "ground_state": {"method": "r²SCAN+rVV10", "program": "dft", "energy_above_hull_meV_per_atom": 6, "magnetic_order": "none"}, "notes_on_the_results": {"notes": ["Holes, whose edge lies at Γ: 0.75 mₑ along a, 3.72 along b and over 150 along c, with a harmonic mean of 1.86. Their density-of-states mass, with all bands and valleys, is 4.18 mₑ. At the edge's own wavevector, the next band lies 0.13 eV lower. Among the states within 0.1 eV of the edge, that vertical distance falls to about 0.06 eV."]}, "run_times": {"this_property": ["r²SCAN+rVV10 single point with band energies, 3 runs (6 atoms, 64 k-points): from 8 s (bands at 1 k-point) to 12 s (bands at 27 k-points) on 4 vCPUs (Intel Xeon), summing to 29 s.", "r²SCAN+rVV10 single point with band energies, 4 runs (6 atoms, 64 k-points): from 5 s (bands at 225 k-points) to 8 s (bands at 230 k-points) on 16 vCPUs, summing to 26 s.", "BoltzTraP2, band interpolation and Boltzmann transport (6 atoms, 5 bands, 516 irreducible k-points): 37 s on 4 vCPUs (AMD EPYC).", "Together these used 11 vCPU-minutes."]}}